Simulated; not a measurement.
{"material": "amorphous Hf₀.₆Nb₀.₄O₂.₂ on 4H-SiC", "family": "amorphous insulators on GaN and silicon carbide", "design": {"channel": "4H-SiC", "host": "Hf", "guest": "Nb", "share": 0.4, "nitrogen": 0}, "what": "one cell of amorphous Hf₀.₆Nb₀.₄O₂.₂", "formula": "Hf18Nb12O66", "method": "Quenched from the melt with the learned potential PET-MAD, which also gave the vibrations, and relaxed with its cell in r²SCAN (our DFT code). The gap with vibrations is from one snapshot, so its difference from the gap at rest is noisy. A gap is at Γ. It passes over one filled level for every 20 anions, and up to as many empty ones that are spread over fewer than ten atoms. The optical permittivity is from r²SCAN in VASP.", "check_against_measurements": {"summary": "Barriers for holes were compared with 18 photoemission values from three groups, mostly of simple oxides on GaN. A change of insulator within one group's values was 0.63 eV off, against 1.03 eV for predicting no change, but among the metal oxides alone it was hardly better than predicting no change. Barriers for electrons failed the same check (1.6 eV off, no better than no change), and oxynitrides, the interface's own dipole and the other properties are unchecked.", "properties": {"barrier for holes": {"bar": "missed, with an error in a change of 0.63 eV, where 0.5 was allowed and predicting no change gives 1.03", "least_change_taken_as_resolved": "0.65 eV"}}, "failed": {"barrier for electrons": "an error in a change of 1.63 eV, against a bar of 0.50 and 1.60 for predicting no change"}}, "known_limit": "Against 12 measured cases on GaN and SiC, ten of this method's conduction edges were within about 0.8 eV, as often high as low. MgO's was about 3 eV too low, and that of an oxide of Al and Ti 1.5 eV too high. So a change in the barrier for electrons between insulators was no better than predicting none.", "caveats": ["By our own rule, a cell is partly crystallised if its cations' strongest Bragg peak is over half a perfect crystal's. Glassy ones have 0.15 to 0.4 of it, and some lie between.", "The hybrid's gaps of these glasses can miss those of real films by about 2 eV either way. Silica's is 9.9 eV against a measured 8.9 (Afanas'ev and Stesmans, 2000), and MgO's barriers on GaN are 2.3 eV for holes and 0.1 for electrons, against a measured 1.2 and 2.8 (Supardan and colleagues, 2019)."], "quench_ps": 13.8, "partly_crystallised": false, "density_g_cm3": 6.495, "optical_permittivity_zz": 4.059, "gap_ev": {"r2scan": 3.925, "hse06": 5.009, "dielectric_dependent_pbe0": 5.744, "dielectric_dependent_pbe0_with_vibrations": 5.262}, "cations": {"Hf": {"anions_around": 6.111, "median_bond_angstrom": 2.089}, "Nb": {"anions_around": 5.5, "median_bond_angstrom": 1.966}}, "largest_force_left_ev_angstrom": 0.057, "structure_from_learned_potential": {"lattice_angstrom": [[11.092, 0.0, 0.0], [0.0, 11.092, 0.0], [0.0, 0.0, 11.092]], "sites_fractional": [["Hf", 0.2169, 0.7182, 0.9976], ["O", 0.5606, 0.4747, 0.9919], ["O", 0.9439, 0.4835, 0.4041], ["O", 0.4627, 0.1308, 0.4063], ["Hf", 0.9719, 0.8787, 0.6867], ["Nb", 0.644, 0.6901, 0.4958], ["Nb", 0.2492, 0.2185, 0.9689], ["Hf", 0.0028, 0.3724, 0.7533], ["O", 0.8602, 0.8775, 0.8296], ["O", 0.6752, 0.1018, 0.8238], ["O", 0.8868, 0.6956, 0.028], ["Nb", 0.4637, 0.1803, 0.6082], ["O", 0.7777, 0.6632, 0.3915], ["O", 0.9089, 0.475, 0.6509], ["O", 0.6767, 0.0712, 0.3121], ["Nb", 0.6338, 0.4124, 0.1309], ["Nb", 0.0549, 0.0963, 0.2222], ["O", 0.2938, 0.3045, 0.2172], ["Hf", 0.9063, 0.6036, 0.5309], ["O", 0.0432, 0.2199, 0.3674], ["O", 0.1375, 0.173, 0.0894], ["O", 0.255, 0.589, 0.2897], ["O", 0.4545, 0.9014, 0.8626], ["O", 0.9008, 0.1746, 0.1903], ["O", 0.0931, 0.9965, 0.5763], ["Hf", 0.3941, 0.4776, 0.9235], ["O", 0.5122, 0.7548, 0.3592], ["O", 0.695, 0.8678, 0.4451], ["Nb", 0.1994, 0.6396, 0.6923], ["Hf", 0.1577, 0.1173, 0.7244], ["Hf", 0.9303, 0.8702, 0.006], ["O", 0.2885, 0.6339, 0.8516], ["O", 0.9288, 0.7995, 0.5246], ["O", 0.4806, 0.2053, 0.7656], ["Hf", 0.8572, 0.8434, 0.3534], ["Hf", 0.5487, 0.1664, 0.9384], ["O", 0.4125, 0.2972, 0.9533], ["Hf", 0.645, 0.2346, 0.3838], ["O", 0.3893, 0.9053, 0.4932], ["O", 0.811, 0.9006, 0.1774], ["Hf", 0.2386, 0.9888, 0.4635], ["O", 0.1087, 0.6072, 0.0846], ["O", 0.8201, 0.2335, 0.4494], ["O", 0.0933, 0.8282, 0.9499], ["O", 0.2825, 0.819, 0.6859], ["O", 0.0377, 0.9547, 0.1453], ["Nb", 0.1318, 0.6851, 0.364], ["O", 0.548, 0.7647, 0.1004], ["O", 0.278, 0.0904, 0.8648], ["O", 0.228, 0.4025, 0.9891], ["O", 0.3899, 0.1126, 0.0701], ["O", 0.9877, 0.7203, 0.2902], ["Nb", 0.8379, 0.0816, 0.8143], ["O", 0.1406, 0.2618, 0.8382], ["Nb", 0.4389, 0.8805, 0.6903], ["Hf", 0.4622, 0.9098, 0.0534], ["O", 0.7877, 0.4815, 0.1045], ["O", 0.0261, 0.4209, 0.1771], ["O", 0.8846, 0.2393, 0.8106], ["O", 0.5325, 0.0191, 0.6139], ["O", 0.9578, 0.0, 0.3695], ["O", 0.3255, 0.5961, 0.5729], ["O", 0.6077, 0.0209, 0.0386], ["O", 0.8574, 0.0338, 0.6399], ["O", 0.0317, 0.0201, 0.7988], ["Nb", 0.4375, 0.474, 0.59], ["O", 0.747, 0.6562, 0.6181], ["Hf", 0.4479, 0.6717, 0.2106], ["Hf", 0.2085, 0.4572, 0.16], ["Hf", 0.5357, 0.9438, 0.3923], ["O", 0.2991, 0.1004, 0.6036], ["Hf", 0.7529, 0.0684, 0.1405], ["O", 0.5615, 0.5362, 0.4896], ["O", 0.3474, 0.5716, 0.0782], ["O", 0.463, 0.4783, 0.7529], ["Nb", 0.9407, 0.5405, 0.0532], ["O", 0.7323, 0.354, 0.2803], ["O", 0.8573, 0.0446, 0.9874], ["Nb", 0.3894, 0.1639, 0.2408], ["O", 0.5435, 0.5204, 0.2257], ["O", 0.5267, 0.2691, 0.2342], ["O", 0.1923, 0.8335, 0.3804], ["O", 0.2305, 0.0817, 0.3071], ["O", 0.1012, 0.6282, 0.5184], ["O", 0.5883, 0.2828, 0.5474], ["Hf", 0.9515, 0.128, 0.5076], ["O", 0.5352, 0.7617, 0.6349], ["O", 0.3608, 0.3303, 0.5596], ["Hf", 0.9151, 0.3411, 0.3116], ["O", 0.9644, 0.4688, 0.9109], ["O", 0.3185, 0.8071, 0.1127], ["O", 0.153, 0.485, 0.7212], ["O", 0.4569, 0.9783, 0.2338], ["O", 0.0462, 0.2326, 0.6271], ["O", 0.6643, 0.2496, 0.0472], ["O", 0.0552, 0.7199, 0.724]]}, "structure_after_r2scan": {"lattice_angstrom": [[11.306, -0.01, -0.023], [-0.01, 11.052, 0.161], [-0.023, 0.161, 11.018]], "sites_fractional": [["Hf", 0.2175, 0.7204, 0.0055], ["O", 0.5526, 0.4755, 0.9898], ["O", 0.9412, 0.4861, 0.3932], ["O", 0.4675, 0.129, 0.4052], ["Hf", 0.9662, 0.8808, 0.6892], ["Nb", 0.6415, 0.686, 0.4952], ["Nb", 0.2539, 0.2159, 0.9686], ["Hf", 0.0153, 0.3731, 0.751], ["O", 0.8604, 0.88, 0.834], ["O", 0.6822, 0.12, 0.824], ["O", 0.8929, 0.6975, 0.0311], ["Nb", 0.4629, 0.1794, 0.6048], ["O", 0.7711, 0.6649, 0.3876], ["O", 0.9163, 0.4668, 0.6439], ["O", 0.6773, 0.0695, 0.3091], ["Nb", 0.6386, 0.417, 0.1247], ["Nb", 0.0569, 0.098, 0.2254], ["O", 0.2947, 0.2995, 0.2187], ["Hf", 0.8988, 0.5983, 0.5249], ["O", 0.0426, 0.2252, 0.3644], ["O", 0.1413, 0.1743, 0.0921], ["O", 0.2349, 0.5681, 0.3003], ["O", 0.4548, 0.9011, 0.8586], ["O", 0.9023, 0.1735, 0.1891], ["O", 0.0917, 0.9923, 0.5806], ["Hf", 0.3859, 0.4814, 0.9255], ["O", 0.5132, 0.7543, 0.3548], ["O", 0.6921, 0.8651, 0.4485], ["Nb", 0.1975, 0.6494, 0.6947], ["Hf", 0.1599, 0.1114, 0.727], ["Hf", 0.9333, 0.8732, 0.0094], ["O", 0.2843, 0.6424, 0.8576], ["O", 0.9138, 0.7959, 0.536], ["O", 0.4771, 0.2007, 0.7636], ["Hf", 0.8545, 0.8469, 0.3581], ["Hf", 0.5536, 0.1754, 0.9362], ["O", 0.41, 0.2989, 0.9455], ["Hf", 0.647, 0.2313, 0.3809], ["O", 0.3945, 0.9047, 0.4915], ["O", 0.8112, 0.9026, 0.1801], ["Hf", 0.2376, 0.9751, 0.4705], ["O", 0.108, 0.6055, 0.087], ["O", 0.8216, 0.2301, 0.4441], ["O", 0.0961, 0.833, 0.9629], ["O", 0.2848, 0.8206, 0.6769], ["O", 0.0354, 0.9577, 0.1512], ["Nb", 0.1274, 0.6751, 0.3729], ["O", 0.5534, 0.7712, 0.0951], ["O", 0.2714, 0.0806, 0.8729], ["O", 0.2273, 0.4024, 0.9898], ["O", 0.3915, 0.1146, 0.068], ["O", 0.9853, 0.725, 0.3054], ["Nb", 0.8412, 0.0888, 0.814], ["O", 0.1534, 0.262, 0.8319], ["Nb", 0.4427, 0.8787, 0.6852], ["Hf", 0.4627, 0.9153, 0.0469], ["O", 0.7908, 0.4797, 0.0926], ["O", 0.0221, 0.4144, 0.1686], ["O", 0.8974, 0.2426, 0.8153], ["O", 0.5336, 0.0162, 0.6164], ["O", 0.9586, 0.0004, 0.3752], ["O", 0.309, 0.6053, 0.5604], ["O", 0.6074, 0.0261, 0.0363], ["O", 0.8593, 0.0403, 0.6409], ["O", 0.0293, 0.0219, 0.8031], ["Nb", 0.4194, 0.4837, 0.5857], ["O", 0.7398, 0.6328, 0.6147], ["Hf", 0.4578, 0.6736, 0.2035], ["Hf", 0.2029, 0.4502, 0.1625], ["Hf", 0.5368, 0.9411, 0.3895], ["O", 0.301, 0.0915, 0.6058], ["Hf", 0.7543, 0.071, 0.1378], ["O", 0.5471, 0.5369, 0.4904], ["O", 0.3441, 0.569, 0.0873], ["O", 0.4443, 0.4869, 0.7496], ["Nb", 0.9443, 0.5398, 0.0463], ["O", 0.7307, 0.3548, 0.2771], ["O", 0.8571, 0.0465, 0.9881], ["Nb", 0.3928, 0.1619, 0.2417], ["O", 0.555, 0.5244, 0.2228], ["O", 0.5261, 0.2682, 0.2288], ["O", 0.1988, 0.8197, 0.3875], ["O", 0.2291, 0.0749, 0.3156], ["O", 0.0862, 0.6305, 0.5312], ["O", 0.5942, 0.2693, 0.5469], ["Hf", 0.9562, 0.132, 0.5073], ["O", 0.5368, 0.7577, 0.6337], ["O", 0.3649, 0.3303, 0.554], ["Hf", 0.9111, 0.3413, 0.3046], ["O", 0.9711, 0.4763, 0.9018], ["O", 0.3277, 0.806, 0.1142], ["O", 0.1599, 0.4901, 0.7258], ["O", 0.4589, 0.9805, 0.2313], ["O", 0.0526, 0.2319, 0.6259], ["O", 0.6683, 0.2546, 0.0453], ["O", 0.0631, 0.7322, 0.7366]]}, "run_times": ["r²SCAN and HSE06 on the channel's crystal in our DFT code (8 atoms): 8 s on 16 vCPUs (Intel Xeon).", "melt, quench and vibrations of the glass with PET-MAD, 6 runs (96 atoms): 1,964 to 2,461 s each on 4 vCPUs (AMD EPYC).", "r²SCAN relaxation of the glass in our DFT code, 6 runs (96 atoms): 124 to 821 s each on 16 vCPUs (AMD EPYC).", "levels of the glass in our DFT code, once with HSE06 and twice with dielectric-dependent PBE0, 6 runs (96 atoms): 454 to 756 s each on 16 vCPUs (AMD EPYC, Intel Xeon).", "melt and quench of the insulator on the channel with PET-MAD, 10 runs (276 atoms): 1,197 to 3,746 s each on 16 vCPUs (AMD EPYC, Intel Xeon).", "r²SCAN relaxation of the stack in our DFT code, 10 runs (372 atoms): 274 to 1,148 s each on 16 vCPUs (AMD EPYC, Intel Xeon)."]}